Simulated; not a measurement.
{"reaction": "SnCl2(AsH3) → SnCl2 + AsH3", "what": "Loss of AsH3 from (arsine)dichlorotin as a neutral molecule, in the gas", "ligands": {"AsH3": "arsine"}, "about": "Each species is calculated as one uncharged molecule in vacuum, in its lowest form found, whatever its form in a real solid, liquid or vapour. Molecules are chosen to fill series, and some have never been made.", "series": ["Loss of AsH3 from MCl2(AsH3) as a neutral molecule, in the gas", "Loss of L from SnCl2L as a neutral molecule, in the gas"], "method": {"program": "The DFT code, in Gaussian basis sets, with all electrons and scalar relativity (X2C).", "structures": "Shapes, conformers and spins were searched with the learned potential OrbMol-v2. The lowest few of each spin were then relaxed in PBE0-D3(BJ), which also gave the harmonic vibrations. That used x2c-TZVPPall on C and H, and the energies' basis on other atoms.", "energies": "Single points on those structures, each with a search for lower electronic states, in x2c-TZVPPall (quadruple zeta from K on) with added diffuse functions, and with no counterpoise correction. Open shells are unrestricted, and so is a singlet where that lowers it. Each species has the spin that is lowest in ωB97M-V, which is the main method. ωB97M(2) is a double hybrid.", "CCSD(T)": "On restricted Hartree–Fock orbitals, in x2c-TZVPPall, plus MP2's change on going to x2c-QZVPPall with added diffuse functions. Hf to Hg instead have cc-pwCVTZ-PP and cc-pwCVQZ-PP, with core potentials. The valence is correlated, with any shells just under it, and the rest is frozen. It isn't extrapolated to a complete basis.", "thermal_terms": "An ideal gas at 1 bar, of rigid rotors with PBE0-D3(BJ)'s unscaled harmonic vibrations. The entropy of modes under about 100 cm⁻¹ is damped by Grimme's formula. Only one conformer counts, so entropies and free energies of floppy molecules are rough. All the methods share these terms, and the spin–orbit shift.", "charges_and_bond_orders": "Intrinsic charges and spin populations come from the DFT code's own form of intrinsic atomic orbitals, and bond orders are Wiberg–Mayer indices in similar orbitals.", "spin_orbit_coupling": "Its shift is that of self-consistent two-component PBE0, in a triple-zeta basis with spin–orbit core potentials on heavy atoms. A light degenerate radical has its first-order lowering instead, and a free F, Cl or Br atom has its hydride's shift plus that lowering (an atom's from the DFT code's built-in PBE atom)."}, "check_against_measurements": "This reaction counts as unchecked, as the check had too few cases like it. On 25 measured binding enthalpies of neutral ligands (mostly CO on transition metals, and amines and ethers on group 13), ωB97M-V is off by a mean of 13 kJ/mol (12%), and misses the marks that were set beforehand.", "check_of_the_search": "Of 139 random reactions that were searched again, with 2.5 times the effort and other random starts, 0 of 263 species and 2 of 32 saddles came out over 4 kJ/mol lower. The largest fall in a barrier was 41 kJ/mol (13%). The reaction enthalpies moved by a mean of 0.1 kJ/mol (0.04%). That leaves out 1 whose repeat hadn't ended.", "products_less_reactants": {"enthalpy_at_298_K_kJ_per_mol": {"ωB97M-V": 32.7, "PBE0-D3(BJ)": 39.8, "r²SCAN-D4": 35.8, "ωB97M(2)": 33.7, "CCSD(T)": 30.3}, "agreement": "The 5 values agree on its sign. They span 9 kJ/mol, or 29% of ωB97M-V's.", "its_parts_kJ_per_mol": {"ωB97M-V electronic energy": 39.2, "spin–orbit shift": -0.2, "PBE0-D3(BJ) zero-point energy": -5.4, "heating to 298 K": -0.9}, "PBE0-D3(BJ)_entropy_at_298_K_J_per_mol_K": 128, "ωB97M-V_Gibbs_energy_at_1_bar_kJ_per_mol": {"298 K": -5, "500 K": -33, "700 K": -61}, "D3(BJ)_dispersion's_part_of_PBE0's_value_kJ_per_mol": 10.6}, "the_broken_bond_in_PBE0-D3(BJ)": {"ligand": "AsH3", "distances_Å": {"Sn–As": 2.941}, "bond_order": 0.47, "relaxed_force_constant_N_per_m": 31, "ligand's_intrinsic_charge_e": 0.25, "ligand's_Bader_charge_e": 0.14, "electronic_energy_to_part_the_unrelaxed_fragments_kJ_per_mol": 54, "their_relaxation_afterwards_kJ_per_mol": {"the rest": -2, "the ligand": -6}}, "ceilings_on_the_rate": {"method": "A rough ceiling, as no path was searched: the equilibrium constant, times the rate at which the two products would rejoin if every collision of hard spheres 5 Å across did so, and at most kT/h. A barrier to rejoining, a change of spin or the need to line up makes the real rate lower, perhaps by powers of ten. It's the forward rate alone, in the high-pressure limit, so a small molecule at a reactor's pressure can be far slower, and a surface far faster. The rates aren't checked against measurements, and an error of 10 kJ/mol changes one 8-fold at 300 °C. The methods share their entropies, whose error can be tenfold too, and isn't in the spread.", "200 °C": {"log10_of_the_rate_per_s": {"ωB97M-V": 13.0, "PBE0-D3(BJ)": 12.2, "r²SCAN-D4": 12.6, "ωB97M(2)": 12.9, "CCSD(T)": 13.0}, "spread_across_methods_in_powers_of_ten": 0.8, "at the cap that kT/h sets": ["CCSD(T)"], "in_ωB97M-V": {"set_by": "the products' parting", "ΔH_kJ_per_mol": 30, "log10_of_the_prefactor_of_exp(−ΔH/RT)_per_s": 16.3}}, "300 °C": {"log10_of_the_rate_per_s": {"ωB97M-V": 13.1, "PBE0-D3(BJ)": 13.0, "r²SCAN-D4": 13.1, "ωB97M(2)": 13.1, "CCSD(T)": 13.1}, "spread_across_methods_in_powers_of_ten": 0.1, "at the cap that kT/h sets": ["ωB97M-V", "r²SCAN-D4", "ωB97M(2)", "CCSD(T)"]}, "400 °C": "In every method it's at the cap that kT/h sets, 10^13.1 per s, so the energies don't limit it."}, "species": [{"species": "SnCl2(AsH3)", "name": "(arsine)dichlorotin", "formula": "H3AsCl2Sn", "spin": "singlet", "starts_relaxed": {"by the learned potential": 40, "by DFT, until clearly higher": 5}, "in_PBE0-D3(BJ)": {"bonds_to_the_centre": [{"ligand": "Cl", "count": 2, "distances_Å": {"Sn–Cl": 2.407}, "bond_order": 0.81, "relaxed_force_constant_N_per_m": 146, "ligand's_intrinsic_charge_e": -0.45}, {"ligand": "AsH3", "count": 1, "distances_Å": {"Sn–As": 2.941}, "bond_order": 0.47, "relaxed_force_constant_N_per_m": 31, "ligand's_intrinsic_charge_e": 0.25}], "angles_degrees": {"As–Sn–Cl": [82], "Cl–Sn–Cl": [98]}, "centre's_charge_e": {"intrinsic": 0.65, "Bader": 1.15}, "dipole_moment_D": 4.4, "highest_filled_level_eV": -7.36, "orbital_gap_eV": 5.37, "zero_point_energy_kJ_per_mol": 67.6, "entropy_at_298_K_J_per_mol_K": 400, "strongest_harmonic_infrared_bands_[cm⁻¹,km/mol]": [[314, 83], [329, 42], [880, 141], [2244, 107], [2268, 40]], "atoms_Å": "Sn 0.000 0.000 0.000; Cl -0.894 -0.092 2.233; Cl -1.114 2.011 -0.718; As -2.623 -1.165 -0.638; H -3.240 -1.196 -2.013; H -3.101 -2.520 -0.182; H -3.672 -0.335 0.041"}}, {"species": "SnCl2", "name": "tin dichloride", "formula": "Cl2Sn", "spin": "singlet", "spins_tried": ["singlet", "triplet"], "starts_relaxed": {"by the learned potential": 14, "by DFT, until clearly higher": 6}, "in_PBE0-D3(BJ)": {"bonds_to_the_centre": [{"ligand": "Cl", "count": 2, "distances_Å": {"Sn–Cl": 2.364}, "bond_order": 0.95, "relaxed_force_constant_N_per_m": 193, "ligand's_intrinsic_charge_e": -0.39}], "angles_degrees": {"Cl–Sn–Cl": [98]}, "centre's_charge_e": {"intrinsic": 0.79, "Bader": 1.21}, "dipole_moment_D": 3.18, "highest_filled_level_eV": -8.05, "orbital_gap_eV": 4.89, "zero_point_energy_kJ_per_mol": 4.9, "entropy_at_298_K_J_per_mol_K": 305, "strongest_harmonic_infrared_bands_[cm⁻¹,km/mol]": [[120, 3], [339, 99], [357, 48]], "atoms_Å": "Sn 0.000 0.000 0.000; Cl -2.146 -0.925 0.359; Cl 0.854 -1.678 -1.430"}}, {"species": "AsH3", "name": "arsine", "formula": "H3As", "smiles": "[AsH3]", "spin": "singlet"}], "run_times": ["search over shapes, conformers and spins, with the learned potential OrbMol-v2, 3 runs (3 to 7 atoms): 10 to 42 s each on 4 vCPUs (AMD EPYC, Intel Xeon).", "PBE0-D3(BJ) relaxations and vibrations, in the DFT code, 3 runs (3 to 7 atoms): 25 to 622 s each on 4 vCPUs (AMD EPYC).", "single points in four functionals, with PBE0's charges and bond orders, in the DFT code, 3 runs (3 to 7 atoms): 11 to 94 s each on 4 vCPUs (AMD EPYC).", "PBE0 single points without and with spin–orbit coupling, in the DFT code, 3 runs (3 to 7 atoms): 3 to 11 s each on 4 vCPUs (AMD EPYC).", "CCSD(T) in a triple-zeta basis, and MP2 in a quadruple-zeta one, in the DFT code (7 atoms): 38 s on 16 vCPUs (AMD EPYC).", "CCSD(T) in a triple-zeta basis, and MP2 in a quadruple-zeta one, in the DFT code (3 atoms): 8 s on 8 vCPUs (AMD EPYC).", "CCSD(T) in a triple-zeta basis, and MP2 in a quadruple-zeta one, in the DFT code (4 atoms): 5 s on 4 vCPUs (AMD EPYC).", "PBE0-D3(BJ) single points of the two unrelaxed fragments, in the DFT code (3 atoms): 8 s on 4 vCPUs (AMD EPYC)."]}